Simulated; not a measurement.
{"series": "Ions by the loss of F from AuFₙ, in the gas", "what_changes": "the number of F ligands, n", "about": "These values are gathered from the members' own records, and the series may have further members that aren't given here. A pair of members is compared in the methods that have both. The methods disagree on it if two put it in opposite orders, each by more than any stated margin, and it's otherwise too close to tell if one is within that margin. Signs are counted likewise. A percentage is null where the mean size is within the margin. Agreement between methods doesn't show that they're right.", "quantities": [{"quantity": "the threshold at 0 K of dissociative attachment, with the electron on what is lost, in eV", "methods_and_checks": ["A threshold is the least energy that an electron has to bring for the parts at rest, with no barrier or resonance calculated, and a negative one means that the step gives out energy. Single points in PySCF, in a triple-zeta basis with diffuse functions (quadruple zeta for CCSD(T)), on ωB97X-D3(BJ) structures, with a shared spin–orbit shift and, unless the value is vertical, zero-point energy. A member may never have been made. Each ion has the lowest form that any start reached. Other isomers weren't searched for, and may lie lower. Thresholds of attachment aren't checked against measurements."], "members": [{"member": "e⁻ + AuF → Au + F⁻", "ωB97M-V": -0.27, "PBE0-D3(BJ)": -0.33, "r²SCAN-D4": -0.13, "B2GP-PLYP-D3(BJ)": -0.45, "CCSD(T)": -0.35}, {"member": "e⁻ + AuF2 → AuF + F⁻", "note": "The spin–orbit shift, which is only rough for a transition metal's ions, is 0.35 eV for this value. In B2GP-PLYP-D3(BJ), AuF2 slid away from the electronic state that it started in.", "ωB97M-V": -0.36, "PBE0-D3(BJ)": -0.12, "r²SCAN-D4": 0.32, "B2GP-PLYP-D3(BJ)": -0.44, "CCSD(T)": -0.49}, {"member": "e⁻ + AuF3 → AuF2 + F⁻", "note": "In B2GP-PLYP-D3(BJ), AuF2 slid away from the electronic state that it started in.", "ωB97M-V": -1.6, "PBE0-D3(BJ)": -1.53, "r²SCAN-D4": -1.45, "B2GP-PLYP-D3(BJ)": -1.6, "CCSD(T)": -1.44}], "agreement": {"margin": 0.05, "all methods": {"on_each_member's_sign": {"agree": 2, "disagree": 1}, "on_each_pair's_order": {"agree": 2, "disagree": 1}}, "PBE0-D3(BJ) against ωB97M-V": {"on_each_member's_sign": {"agree": 3, "disagree": 0}, "on_each_pair's_order": {"agree": 2, "disagree": 1}, "mean_difference": 0.0833, "mean_absolute_difference_as_percent_of_the_mean_size": 16.6, "mean_absolute_difference_in_changes_between_members_as_percent_of_their_mean_size": 22.6}, "r²SCAN-D4 against ωB97M-V": {"on_each_member's_sign": {"agree": 2, "disagree": 1}, "on_each_pair's_order": {"agree": 2, "disagree": 1}, "mean_difference": 0.323, "mean_absolute_difference_as_percent_of_the_mean_size": 43.5, "mean_absolute_difference_in_changes_between_members_as_percent_of_their_mean_size": 40.6}, "B2GP-PLYP-D3(BJ) against ωB97M-V": {"on_each_member's_sign": {"agree": 3, "disagree": 0}, "on_each_pair's_order": {"agree": 2, "disagree": 0, "too_close_to_tell": 1}, "mean_difference": -0.0867, "mean_absolute_difference_as_percent_of_the_mean_size": 11.7, "mean_absolute_difference_in_changes_between_members_as_percent_of_their_mean_size": 13.5}, "CCSD(T) against ωB97M-V": {"on_each_member's_sign": {"agree": 3, "disagree": 0}, "on_each_pair's_order": {"agree": 3, "disagree": 0}, "mean_difference": -0.0167, "mean_absolute_difference_as_percent_of_the_mean_size": 16.6, "mean_absolute_difference_in_changes_between_members_as_percent_of_their_mean_size": 21.8}}}, {"quantity": "the threshold at 0 K of dissociative ionisation, in eV", "methods_and_checks": ["A threshold is the least energy that an electron has to bring for the parts at rest, with no barrier or resonance calculated, and a negative one means that the step gives out energy. Single points in PySCF, in a triple-zeta basis with diffuse functions (quadruple zeta for CCSD(T)), on ωB97X-D3(BJ) structures, with a shared spin–orbit shift and, unless the value is vertical, zero-point energy. A member may never have been made. Each ion has the lowest form that any start reached. Other isomers weren't searched for, and may lie lower. The check that follows covers only the members that are marked as within it. On 16 measured thresholds of dissociative ionisation (of halomethanes, three hydrides and three carbonyls), ωB97M-V is off by a mean of 0.25 eV (2.1%), which passes the limit of 3% that was set beforehand, as do its trends."], "members": [{"member": "e⁻ + AuF → Au⁺ + F + 2 e⁻", "ωB97M-V": 11.98, "PBE0-D3(BJ)": 12.17, "r²SCAN-D4": 12.75, "B2GP-PLYP-D3(BJ)": 12.14, "CCSD(T)": 12.15}, {"member": "e⁻ + AuF2 → AuF⁺ + F + 2 e⁻", "note": "In B2GP-PLYP-D3(BJ), AuF2 slid away from the electronic state that it started in.", "ωB97M-V": 13.75, "PBE0-D3(BJ)": 13.92, "r²SCAN-D4": 14.5, "B2GP-PLYP-D3(BJ)": 13.92, "CCSD(T)": 13.84}, {"member": "e⁻ + AuF3 → AuF2⁺ + F + 2 e⁻", "ωB97M-V": 13.78, "PBE0-D3(BJ)": 13.6, "r²SCAN-D4": 13.73, "B2GP-PLYP-D3(BJ)": 13.77, "CCSD(T)": 13.97}], "agreement": {"margin": 0.05, "all methods": {"on_each_member's_sign": {"agree": 3, "disagree": 0}, "on_each_pair's_order": {"agree": 2, "disagree": 1}}, "PBE0-D3(BJ) against ωB97M-V": {"on_each_member's_sign": {"agree": 3, "disagree": 0}, "on_each_pair's_order": {"agree": 2, "disagree": 0, "too_close_to_tell": 1}, "mean_difference": 0.06, "mean_absolute_difference_as_percent_of_the_mean_size": 1.4, "mean_absolute_difference_in_changes_between_members_as_percent_of_their_mean_size": 20.6}, "r²SCAN-D4 against ωB97M-V": {"on_each_member's_sign": {"agree": 3, "disagree": 0}, "on_each_pair's_order": {"agree": 2, "disagree": 0, "too_close_to_tell": 1}, "mean_difference": 0.49, "mean_absolute_difference_as_percent_of_the_mean_size": 4.0, "mean_absolute_difference_in_changes_between_members_as_percent_of_their_mean_size": 45.6}, "B2GP-PLYP-D3(BJ) against ωB97M-V": {"on_each_member's_sign": {"agree": 3, "disagree": 0}, "on_each_pair's_order": {"agree": 2, "disagree": 0, "too_close_to_tell": 1}, "mean_difference": 0.107, "mean_absolute_difference_as_percent_of_the_mean_size": 0.9, "mean_absolute_difference_in_changes_between_members_as_percent_of_their_mean_size": 10.0}, "CCSD(T) against ωB97M-V": {"on_each_member's_sign": {"agree": 3, "disagree": 0}, "on_each_pair's_order": {"agree": 2, "disagree": 0, "too_close_to_tell": 1}, "mean_difference": 0.15, "mean_absolute_difference_as_percent_of_the_mean_size": 1.1, "mean_absolute_difference_in_changes_between_members_as_percent_of_their_mean_size": 5.6}}}, {"quantity": "the threshold at 0 K of dissociative attachment, with the electron on what remains, in eV", "methods_and_checks": ["A threshold is the least energy that an electron has to bring for the parts at rest, with no barrier or resonance calculated, and a negative one means that the step gives out energy. Single points in PySCF, in a triple-zeta basis with diffuse functions (quadruple zeta for CCSD(T)), on ωB97X-D3(BJ) structures, with a shared spin–orbit shift and, unless the value is vertical, zero-point energy. A member may never have been made. Each ion has the lowest form that any start reached. Other isomers weren't searched for, and may lie lower. Thresholds of attachment aren't checked against measurements."], "members": [{"member": "e⁻ + AuF → Au⁻ + F", "note": "ωB97M-V is 0.49 eV from CCSD(T) for this value, so the main value is unsure.", "ωB97M-V": 1.2, "PBE0-D3(BJ)": 0.84, "r²SCAN-D4": 0.89, "B2GP-PLYP-D3(BJ)": 0.77, "CCSD(T)": 0.71}, {"member": "e⁻ + AuF2 → AuF⁻ + F", "note": "The spin–orbit shift, which is only rough for a transition metal's ions, is 0.34 eV for this value. In B2GP-PLYP-D3(BJ), AuF2 slid away from the electronic state that it started in.", "ωB97M-V": 0.94, "PBE0-D3(BJ)": 0.93, "r²SCAN-D4": 1.26, "B2GP-PLYP-D3(BJ)": 0.72, "CCSD(T)": 0.65}, {"member": "e⁻ + AuF3 → AuF2⁻ + F", "ωB97M-V": -2.49, "PBE0-D3(BJ)": -2.38, "r²SCAN-D4": -2.01, "B2GP-PLYP-D3(BJ)": -2.63, "CCSD(T)": -2.58}], "agreement": {"margin": 0.05, "all methods": {"on_each_member's_sign": {"agree": 3, "disagree": 0}, "on_each_pair's_order": {"agree": 2, "disagree": 1}}, "PBE0-D3(BJ) against ωB97M-V": {"on_each_member's_sign": {"agree": 3, "disagree": 0}, "on_each_pair's_order": {"agree": 2, "disagree": 1}, "mean_difference": -0.0867, "mean_absolute_difference_as_percent_of_the_mean_size": 10.4, "mean_absolute_difference_in_changes_between_members_as_percent_of_their_mean_size": 12.7}, "r²SCAN-D4 against ωB97M-V": {"on_each_member's_sign": {"agree": 3, "disagree": 0}, "on_each_pair's_order": {"agree": 2, "disagree": 1}, "mean_difference": 0.163, "mean_absolute_difference_as_percent_of_the_mean_size": 24.0, "mean_absolute_difference_in_changes_between_members_as_percent_of_their_mean_size": 21.4}, "B2GP-PLYP-D3(BJ) against ωB97M-V": {"on_each_member's_sign": {"agree": 3, "disagree": 0}, "on_each_pair's_order": {"agree": 2, "disagree": 0, "too_close_to_tell": 1}, "mean_difference": -0.263, "mean_absolute_difference_as_percent_of_the_mean_size": 17.1, "mean_absolute_difference_in_changes_between_members_as_percent_of_their_mean_size": 7.9}, "CCSD(T) against ωB97M-V": {"on_each_member's_sign": {"agree": 3, "disagree": 0}, "on_each_pair's_order": {"agree": 3, "disagree": 0}, "mean_difference": -0.29, "mean_absolute_difference_as_percent_of_the_mean_size": 18.8, "mean_absolute_difference_in_changes_between_members_as_percent_of_their_mean_size": 10.8}}}]}